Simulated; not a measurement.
{"formula": "AlP", "space_group": "F-43m", "property": "the band gap in LAK, TASK, mTASK or HLE17, semilocal stand-ins for a hybrid", "method": {"name": "a meta-GGA made for gaps, starting from the crystal as relaxed in r²SCAN", "program": "VASP 6.6.1", "settings": {"functional": "mTASK"}, "run_in": "mTASK", "in_general": "Each meta-GGA is self-consistent on the ground state's structure and magnetic order, without spin–orbit coupling. In our tests against measured gaps, mean errors for s–p semiconductors and wide-gap insulators were: TASK +0.1 and −0.5 eV, mTASK +0.4 and +0.5, LAK −0.2 and −2.4, HLE17 −0.3 and −1.7, and r²SCAN −0.6 and −2.5. All were low for oxides with empty d shells, and TASK averaged −0.7 in oxides and fluorides. VASP gives the levels, and our own scripts find the band edges. Any check in GPAW calls Libxc through a wrapper of our own for LAK and HLE17, and makes some of its PAW files afresh."}, "values": {"band_gap_in_mTASK_in_eV": 2.84, "excess_of_the_least_direct_gap_over_the_band_gap_in_mTASK_in_eV": 2.32}, "structure": {"cell": {"a": 5.479}, "sites": [["Al", "4a", 0, 0, 0], ["P", "4c", 0.25, 0.25, 0.25]], "relaxed_in": "r²SCAN", "starting_structure": "a measured one from the Crystallography Open Database"}, "notes_on_the_results": {"notes": ["Band gap in mTASK, by VASP, on the structure that r²SCAN gave: 2.84 eV, indirect, from Γ to X. The least direct gap is 5.15 eV, at X.", "Band gap in r²SCAN itself, by our DFT code in the ground state: 1.93 eV, indirect, from Γ to X."]}, "run_times": {"this_calculation": ["VASP, mTASK ground state and band-edge search (2 atoms, 6×6×6 k-mesh): 30 s on 16 vCPUs (AMD EPYC)."]}}